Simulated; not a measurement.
{"formula": "Mg2MnVO6", "space_group": "P1", "property": "Bader charges", "method": {"name": "r²SCAN+U (U = 1.7 eV on Mn and 1 eV on V), with Bader's analysis of the density", "program": "our DFT code", "known_error": "In our tests on over 100 crystals, our DFT code's and VASP's mean charges of an element differed by 0.01 e in the median, and by about 0.3 e at most, in perchlorates, where our DFT code's match a calculation with all the electrons."}, "notes": ["Sites are numbered by element in the order of the structure's list, and are given only where an element's atoms differ by 0.05 e or more.", "A Bader charge is not an oxidation state: in a salt it's usually smaller, and in an alloy it also counts how the atoms share the space.", "Our own script averages the atoms' charges, and gives any maximum of the density on a bond between two like atoms of a non-metal or metalloid to those atoms.", "The remaining notes are on the crystal's structure and ground state.", "In our tests on oxides, the gap in r²SCAN with a U missed measured ones by 0.5 eV on average, and was about as often too wide as too narrow.", "r²SCAN+U can choose the wrong magnetic order, or give one to a crystal that really has none."], "structure": {"cell": {"a": 4.976, "b": 5.048, "c": 5.34, "alpha": 61.93, "beta": 89.47, "gamma": 61.19}, "sites": [["Mg", "1a", 0, 0, 0], ["Mg", "1a", 0.4945, 0.0168, 0.481], ["Mn", "1a", 0.7825, 0.4374, 0.3543], ["V", "1a", 0.2833, 0.4253, 0.8536], ["O", "1a", 0.0752, 0.5157, 0.1649], ["O", "1a", 0.2091, 0.8578, 0.6983], ["O", "1a", 0.3985, 0.9539, 0.1469], ["O", "1a", 0.5623, 0.2689, 0.6623], ["O", "1a", 0.6871, 0.2479, 0.1703], ["O", "1a", 0.9304, 0.5189, 0.6602]], "relaxed_in": "r²SCAN+U (U = 1.7 eV on Mn and 1 eV on V)", "starting_structure": "a calculated one from the Alexandria database"}, "values": {"mean_charges_e": {"Mg": 1.76, "Mn": 1.84, "V": 2.36, "O": -1.29}, "charges_of_unlike_sites_e": {"O1": -1.32, "O2": -1.23, "O3": -1.34, "O4": -1.27, "O5": -1.33, "O6": -1.23}, "mean_basin_volumes_Å3": {"Mg": 4.6, "Mn": 7.9, "V": 6.3, "O": 12.7}}, "ground_state": {"method": "r²SCAN+U", "program": "our DFT code", "energy_above_hull_meV_per_atom": 96, "magnetic_order": "ferromagnetic"}, "run_times": {"this_property": ["Our DFT code, r²SCAN+U single point with Bader charges (10 atoms, 448 k-points, spin-polarised): 49 s on 16 vCPUs (AMD EPYC)."]}}